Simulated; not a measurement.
{"formula": "RbLiPaTe4", "space_group": "P2_1/m", "property": "plasma frequency and Fermi velocity", "method": {"name": "r²SCAN+rVV10", "program": "The DFT code and BoltzTraP2 26.3.1", "known_error": "In our tests on 28 metals, its plasma frequencies missed the measured ones by 13% in the median and were mostly too high, most of all in the magnets Fe and FeSn, at 1.7 and 2.6 times the measured."}, "notes": ["BoltzTraP2 interpolated the bands from 944 irreducible k-points. The sums over the Fermi surface are at 300 K, without spin–orbit coupling. The plasma frequency is Drude's, unscreened. All electrons are taken to have one mean free path λ, which isn't calculated. Correlations that make electrons heavier are left out.", "In reality an actinide's 5f bands are much changed by spin–orbit coupling and by correlation, which are left out, so these figures are only a rough guide wherever those bands reach the Fermi level.", "The remaining notes are on the crystal's structure and ground state.", "Few compounds of Pa have been made, so a missing competing phase is likelier than usual.", "DFT can miss strong correlation in the 5f bands of protactinium, so the real states at the Fermi level may be quite different."], "caution": "Some of these results are doubtful; see the notes after them.", "structure": {"cell": {"a": 7.648, "b": 6.271, "c": 10.08, "beta": 109.87}, "sites": [["Rb", "2e", 0.2261, 0.25, 0.0535], ["Li", "2e", 0.7419, 0.25, 0.6896], ["Pa", "2e", 0.2714, 0.25, 0.5631], ["Te", "2e", 0.5398, 0.25, 0.852], ["Te", "2e", 0.5618, 0.25, 0.4136], ["Te", "4f", 0.0257, 0.5092, 0.6988]], "relaxed_in": "r²SCAN+rVV10", "starting_structure": "a calculated one from the Alexandria database"}, "values": {"plasma_frequency_eV": 2.07, "rms_fermi_velocity_1e5_m_per_s": 5.89, "resistivity_times_mean_free_path_1e-16_ohm_m2": 70.1, "lowest_plasma_frequency_eV": 0.02, "highest_plasma_frequency_eV": 3.58, "resistivity_times_mean_free_path_along_best_axis_1e-16_ohm_m2": 23.4, "resistivity_times_mean_free_path_along_worst_axis_1e-16_ohm_m2": null}, "ground_state": {"method": "r²SCAN+rVV10", "program": "dft", "energy_above_hull_meV_per_atom": 57, "magnetic_order": "none"}, "notes_on_the_results": {"notes": ["The plasma frequency is 3.58 eV along b, 0.19 along a and 0.02 normal to the ab plane, with a root mean square of 2.07. On their own k-mesh, these sums have 0.15 states per eV and atom at the Fermi level.", "The resistivity times λ is 23.4 × 10⁻¹⁶ Ω m² along b, 6200 along a and over 100000 normal to the ab plane, with a harmonic mean of 70.1. A product of over 999 isn't given as a value, since it is only rough, and the k-mesh's noise can make it far too low.", "A plasma frequency under 0.2 eV may be mostly the k-mesh's noise.", "Its free electrons move almost only along one direction. Such a metal often opens a gap by a Peierls distortion, which needs a larger cell or less symmetry than the relaxation allows.", "The remaining notes are on the crystal's structure and ground state.", "Spin–orbit coupling takes the ground state's density of states at the Fermi level from 0.15 to 0.24 per eV per atom."]}, "run_times": {"this_property": ["r²SCAN+rVV10 single point with band energies, 7 runs (14 atoms, 96 k-points): from 24 s (bands at 144 k-points) to 98 s (bands at 944 k-points) on 16 vCPUs (Intel Xeon), summing to 6.4 min.", "BoltzTraP2, band interpolation and Boltzmann transport, 4 runs (14 atoms, 8 bands): from 4 s (53 irreducible k-points) to 8 s (944 irreducible k-points) on 4 vCPUs, summing to 23 s.", "Together these used 1.7 vCPU-hours."]}}